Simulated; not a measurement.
{"formula": "RhTe2", "space_group": "C2/m", "property": "electric field gradients and quadrupole couplings", "method": {"name": "r²SCAN", "program": "dft", "known_error": "In our tests on 74 crystals, 83 quadrupole couplings of various elements lay typically 10% from the measured ones, and within 25% four times in five, though small ones can be far off."}, "notes": ["The gradients are for atoms at rest. Vzz is the tensor's principal value of largest size. A site's number counts its element's sites in the structure's order.", "Spin–orbit coupling is left out, which can move the gradients at and beside Te. In our tests it moved some heavy elements' by next to nothing, and Bi's in Bi₂Se₃ by over half."], "caution": "Some of these results are doubtful; see the notes after them.", "structure": {"cell": {"a": 20.063, "b": 4.018, "c": 5.383, "beta": 90.09}, "sites": [["Rh", "2a", 0, 0, 0], ["Rh", "4i", 0.341, 0, 0.5095], ["Te", "4i", 0.1207, 0, 0.208], ["Te", "4i", 0.2178, 0, 0.7374], ["Te", "4i", 0.4561, 0, 0.2828]], "relaxed_in": "r²SCAN", "starting_structure": "a calculated one from the Alexandria database"}, "values": {"sites": {"Rh1": {"Vzz_1e21_V_per_m2": 2.75, "asymmetry": 0.86, "Vzz_axis": "at 56° to its shortest bond (to Te)"}, "Rh2": {"Vzz_1e21_V_per_m2": -2.78, "asymmetry": 0.74, "Vzz_axis": "along b"}, "Te1": {"Vzz_1e21_V_per_m2": 13.5, "asymmetry": 0.79}, "Te2": {"Vzz_1e21_V_per_m2": 28.3, "asymmetry": 0.05}, "Te3": {"Vzz_1e21_V_per_m2": 30.7, "asymmetry": 0.25}}}, "ground_state": {"method": "r²SCAN", "program": "dft", "energy_above_hull_meV_per_atom": 0, "magnetic_order": "none"}, "notes_on_the_results": {"notes": ["By Löwdin's projections, Rh1's d orbitals hold 8.38 electrons, and dxy + dx²−y² − (dxz + dyz)/2 − dz² is +0.02, with z along the axis of Vzz; Rh2's d orbitals hold 8.38 electrons, and dxy + dx²−y² − (dxz + dyz)/2 − dz² is +0.04, with z along the axis of Vzz. These counts move charge from anions to cations, so they compare only between sites with like neighbours, and to about 0.03 electron. A positive imbalance makes Vzz more positive, but uneven p orbitals, which aren't counted, often outweigh it.", "At Te1, Te2 and Te3, a coarser mesh of k-points may change the gradient by up to a quarter, or by 0.04 × 10²¹ V/m² where it is small.", "Where the asymmetry is near 1, Vzz's sign and axis say little."]}, "run_times": {"this_property": ["r²SCAN single point with electric field gradients, 2 runs (9 atoms): 30 s (960 k-points) and 34 s (1,760 k-points) on 16 vCPUs.", "r²SCAN single point (9 atoms, 400 k-points): 13 s on 16 vCPUs (AMD EPYC).", "Together these used 21 vCPU-minutes."]}}